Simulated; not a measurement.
{"formula": "TiF4", "space_group": "Pnma", "property": "point defect", "of": {"defect": "interstitial Li"}, "method": {"name": "DD-RSH-CAM supercell at one k-point, with the atoms held where r²SCAN+rVV10 left them after a search in PBEsol, and corrected for its size", "program": "VASP 6.6.1, with our DFT code for the band gap and the permittivities, and pydefect 0.10.1 for the correction"}, "notes": ["Charges from +1 to −1 were calculated, in a supercell of 180 atoms whose images lie 9.4 Å apart. There, at one mean-value k-point, away from Γ, VASP relaxed eight defect structures with PBEsol, and then, with r²SCAN+rVV10, the best at each charge that the defect held. A relaxation stops, often at its first step in the second functional, once it is predicted to gain under 4 meV more in the first or 8 meV in the second, and that gain is counted. One that runs out of steps may have up to 50 meV left. The size correction (after Kumagai and Oba) uses a static permittivity of 5 to 22 by axis.", "VASP then ran DD-RSH-CAM on three of the defect's structures and on the perfect cell, with the atoms held. Those are the states that were stable in r²SCAN or might become so, and the hybrid hasn't tested any other charge. The valence-band top is the perfect cell's highest level, moved by r²SCAN's step from its k-point to the true top, and the gap of 10.3 eV is DD-RSH-CAM's by our DFT code. DD-RSH-CAM's share of exact exchange falls from 100% at short range to 40% at long range, which is the inverse of the crystal's electronic permittivity, and is half way between at 0.4 Å. Where a band edge is made of d levels whose shell isn't full, DD-RSH-CAM's gap can be far too wide: by 1 to 3 eV in the monoxides from MnO to NiO (Liu et al., 2020, J. Phys.: Condens. Matter 32, 015502). In our tests it is 0.7 eV too wide in TiO₂, whose shell is empty, and in LiCoO₂, whose cobalt has no moment, it is 6.5 eV where HSE06 gives 4.2.", "The exact exchange is cut off at 8.3 Å, the radius of a sphere of the supercell's volume, but the nearest images lie only 9.4 Å apart. A bond's or an ion's electrons spread over an Å or two, so they partly exchange with their own copies, which lowers the valence band, and can put a level in DD-RSH-CAM too high in the gap by perhaps 0.2 eV.", "Only its likeliest places were calculated, so a lower one may have been missed.", "The remaining notes are on the crystal's structure and ground state.", "A real form can lie above another if it is made at high pressure or temperature. DFT can also misrank two forms, as r²SCAN puts rutile above anatase, and hcp Co above bcc.", "The gap of a halide in r²SCAN+rVV10 is typically 25 to 35% too narrow, by our tests."], "caution": "Some of these results are doubtful; see the notes after them.", "structure": {"cell": {"a": 22.131, "b": 3.859, "c": 9.401}, "sites": [["Ti", "4c", 0.0732, 0.25, 0.1434], ["Ti", "4c", 0.0983, 0.25, 0.5522], ["Ti", "4c", 0.2366, 0.25, 0.297], ["F", "4c", 0.0242, 0.25, 0.6169], ["F", "4c", 0.0694, 0.25, 0.3549], ["F", "4c", 0.0895, 0.25, 0.9633], ["F", "4c", 0.1386, 0.25, 0.7114], ["F", "4c", 0.1606, 0.25, 0.1847], ["F", "4c", 0.1769, 0.25, 0.4511], ["F", "4c", 0.2715, 0.25, 0.7992], ["F", "4c", 0.2753, 0.25, 0.1348], ["F", "4c", 0.296, 0.25, 0.4189], ["F", "4c", 0.3997, 0.25, 0.0345], ["F", "4c", 0.4218, 0.25, 0.6605], ["F", "4c", 0.4943, 0.25, 0.365]], "relaxed_in": "r²SCAN+rVV10", "starting_structure": "a calculated one from the Materials Project"}, "values": {"stable_charges": null, "transition_levels": null}, "ground_state": {"method": "r²SCAN+rVV10", "program": "our DFT code", "energy_above_hull_meV_per_atom": 9, "magnetic_order": "none"}, "notes_on_the_results": {"notes": ["Its levels in DD-RSH-CAM aren't settled, since the exact exchange reaches too far for a supercell of this shape.", "Counting from the valence-band top, the study from r²SCAN+rVV10's energies, in HSE06's gap of 6.5 eV, has (+1/0) at 5.57 eV. That puts (+1/0) 0.89 eV below HSE06's conduction-band bottom. Not all of that study's levels are settled.", "These further numbers aren't settled. By DD-RSH-CAM's own states, at +1, 0 and −1, (+1/0) lies 2.05 eV below the conduction-band bottom.", "The remaining notes are on the crystal's structure and ground state.", "The crystal lies 9 meV per atom above another structure of this formula, one from our own calculations in space group P-42_1m."], "on_the_method": {"known_error": "This sort of defect wasn't checked systematically, but donors' levels deeper than 0.1 eV were 0.4 eV from measured ones on average, and anion vacancies' 0.2 eV."}}, "run_times": {"this_property": ["Our DFT code, r²SCAN DFPT permittivity and Born charges with their ground state (60 atoms, 12 k-points, further k-points of its own for the field's response): 75 s on 16 vCPUs (AMD EPYC).", "Our DFT code, RPA@r²SCAN dielectric matrix at one q-point with its ground state (60 atoms, 2 k-points, 3,349 empty bands, 100 eV screening cutoff): 8.3 min on 16 vCPUs (Intel Xeon).", "Our DFT code, DD-RSH-CAM single point (60 atoms, 10 k-points): 4.8 min on 32 vCPUs (Intel Xeon).", "Our DFT code, DD-RSH-CAM's screened stand-in single point with band energies (60 atoms, 10 k-points, bands at 1 k-point): 5.9 min on 32 vCPUs (Intel Xeon).", "Our DFT code, r²SCAN single point (60 atoms, 12 k-points): 35 s on 4 vCPUs (AMD EPYC).", "Our DFT code, r²SCAN single point (60 atoms, 48 k-points): 28 s on 16 vCPUs (AMD EPYC).", "Our DFT code, r²SCAN single point with band energies, 3 runs (60 atoms, 12 k-points): from 11 s (bands at 6 k-points) to 40 s (bands at 49 k-points) on 16 vCPUs (AMD EPYC), summing to 65 s.", "Our DFT code, HSE06 single point with band energies (60 atoms, 10 k-points, bands at 1 k-point): 3.5 min on 32 vCPUs (AMD EPYC).", "Our DFT code, r²SCAN single point with band energies (60 atoms, 24 k-points, bands at 4 k-points): 15 s on 16 vCPUs (AMD EPYC).", "Our DFT code, r²SCAN DFPT Γ-point phonons, permittivity and Born charges with their ground state (60 atoms, 12 k-points, further k-points of its own for the field's response): 4.1 min on 16 vCPUs (AMD EPYC).", "pydefect, finite-size charge corrections, 11 runs: 3 to 5 s each on 4 vCPUs, summing to 44 s.", "Its runs, timed or not, include those on the perfect crystal, and the semilocal search for the defect's structures."]}}